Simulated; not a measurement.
{"formula": "Sc5Co2", "space_group": "C2/c", "property": "relaxed structure and formation energy", "method": {"name": "r²SCAN", "program": "dft", "known_error": "On alloys and other crystals with few anions or none in our tests, it missed measured formation enthalpies by 0.05 eV per atom and volumes by 1.5% on average. Its competing phases and elements may have used any of our builds. Put on one zero, their energies agreed within 0.13 meV per atom in nine of ten, but about one magnetic run in fifty ended in another state."}, "notes": ["A learned potential took the relaxation's first steps, and DFT finished it. No distortion of lower symmetry was looked for, except any that an order of spins or orbitals brings, so the crystal may be unstable against one.", "The hull is built from a list of measured and predicted phases of these elements, in the same method. Most of those were relaxed by a learned potential and then loosely by DFT, which in a few left the potential's cell as it was.", "In our tests the cohesive energies of 22 transition metals missed by 0.4 eV per atom on average, and a compound carries its elements' errors in proportion.", "The states at the Fermi level are averaged over about 0.1 eV.", "A label such as Sc1 counts that element's sites, in the structure's order.", "The formation energy is relative to hcp Sc (ferromagnetic in r²SCAN, unlike the real metal; the moments lower that metal by about 40 meV per Sc atom) and ferromagnetic fcc Co (lower in r²SCAN than its usual form).", "Our list of phases has no other structure of this formula, so none was compared.", "r²SCAN puts the magnetic metals Cr, Fe and Co too low in energy beside many of their compounds, so one that has been made can seem unstable, most of all where that element is among its competing phases. In our tests, the formation energies of CoSb, Co₂P, Zr₂Co, HfCo₂, FeGe, FeSi and Cr₃Si lay about 0.1 to 0.2 eV per atom above measured ones, but those of Pt's alloys with Cr or Fe (CrPt₃, FePt, FePt₃ and Fe₃Pt) lay about as far below."], "values": {"formation_energy_eV_per_atom": -0.13, "energy_above_hull_meV_per_atom": 38, "cohesive_energy_eV_per_atom": 4.36, "band_gap_eV": 0.0, "states_at_fermi_level_per_eV_per_atom": 1.12, "unenhanced_sommerfeld_coefficient_mJ_per_K2_per_mol_of_atoms": 2.64, "density_g_per_cm3": 4.14, "volume_Å3_per_atom": 19.64, "magnetic_order": "none", "dimensions_of_bonding": 3, "is_polar": false, "nearest_neighbours_Å": {"Sc–Co": 2.43}, "neighbours": {"Sc1": "4 Co (2 at 2.62 and 2 at 2.71 Å) and 10 Sc at 3.14 to 3.61 Å", "Sc2": "3 Co (1 at 2.43, 1 at 2.56 and 1 at 3.17 Å, the nearest two 134° apart) and 11 Sc at 3.14 to 3.61 Å", "Sc3": "3 Co (1 at 2.54, 1 at 2.69 and 1 at 2.83 Å) and 10 Sc at 3.19 to 3.53 Å", "Co": "8 Sc at 2.43 to 3.17 Å"}, "lowest_mixture_of_other_formulas": [{"formula": "ScCo", "space_group": "Pm-3m", "share_of_atoms": 0.571, "formation_energy_eV_per_atom": -0.295, "structure_is_from": "the Materials Project"}, {"formula": "Sc", "share_of_atoms": 0.429}], "energy_above_that_mixture_meV_per_atom": 38}, "structure": {"cell": {"a": 14.677, "b": 5.906, "c": 6.383, "beta": 96.29}, "sites": [["Sc", "4e", 0, 0.0719, 0.25], ["Sc", "8f", 0.0933, 0.3824, 0.913], ["Sc", "8f", 0.2182, 0.0659, 0.3166], ["Co", "8f", 0.1112, 0.2187, 0.5699]], "relaxed_in": "r²SCAN", "before_relaxation": {"source": "a calculated one from the Alexandria database", "space_group": "C2/c", "cell": {"a": 14.619, "b": 5.902, "c": 6.441, "beta": 96.58}, "sites": [["Sc", "4e", 0, 0.0725, 0.25], ["Sc", "8f", 0.0933, 0.3814, 0.9158], ["Sc", "8f", 0.2192, 0.0661, 0.3149], ["Co", "8f", 0.1105, 0.2165, 0.5695]]}}, "notes_on_the_results": {"notes": ["The relaxed crystal is itself among the listed phases, one from Alexandria.", "No state is clearly lower than this one, of those found from 13 collinear starts."]}, "run_times": {"relaxation_and_ground_state": ["The learned potential PET-OMat, first guess at the structure, which DFT may not use (14 atoms): 9 s on 4 vCPUs (Intel Xeon).", "r²SCAN single point, 2 runs (14 atoms): 57 s (36 k-points, spin-polarised) and 81 s (360 k-points) on 4 vCPUs (Intel Xeon).", "r²SCAN single point, 24 runs: from 8 s (14 atoms, 192 k-points, light settings) to 1.8 min (14 atoms, 360 k-points, spin-polarised) on 16 vCPUs, summing to 19 min.", "r²SCAN relaxation (14 atoms, 162 k-points, 7 steps): 4 s on one H100 GPU.", "r²SCAN single point with band energies (14 atoms, 162 k-points, bands at 233 k-points): 80 s on 4 vCPUs (Intel Xeon Platinum 8375C).", "Together these used 5.3 vCPU-hours and 4 s of an H100."]}}